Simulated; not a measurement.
{"formula": "La3BeVS7", "space_group": "P6_3", "property": "band gap and magnetic moments under pressure", "method": {"name": "r²SCAN, from cells of slightly less and more volume with the shape and atoms relaxed, at 0 K", "program": "dft", "known_error": "In our tests of r²SCAN on nine mostly stiff crystals without moments, the gap's dE/d ln V was on average 1.0 eV from the measured one and its dE/dP 7 meV per GPa, though a soft crystal's error per GPa can be many times that, and those tests say nothing of a magnet's slopes."}, "notes": ["The remaining notes are on the crystal's structure and ground state.", "r²SCAN can choose the wrong magnetic order, or give one to a crystal that really has none."], "caution": "The crystal's structure or ground state is in some doubt; see the notes after the results.", "values": {"gap_slope_with_pressure_meV_per_GPa": -24.0, "gap_slope_with_log_volume_eV": 1.42, "least_direct_gap_slope_with_log_volume_eV": 1.11, "log_moment_slope_with_log_volume": 0.08, "hydrostatic_bulk_modulus_GPa": 59.3}, "structure": {"cell": {"a": 10.167, "c": 6.007}, "sites": [["La", "6c", 0.1419, 0.3908, 0], ["Be", "2b", "1/3", "2/3", 0.4137], ["V", "2a", 0, 0, 0.3001], ["S", "2b", "1/3", "2/3", 0.7634], ["S", "6c", 0.0799, 0.218, 0.5529], ["S", "6c", 0.1119, 0.5916, 0.2856]], "relaxed_in": "r²SCAN", "starting_structure": "a calculated one from the Materials Project"}, "ground_state": {"method": "r²SCAN", "program": "dft", "energy_above_hull_meV_per_atom": 27, "band_gap_eV": 0.19, "magnetic_order": "ferromagnetic", "kind_of_order_is_decided_in_this_method": false}, "notes_on_the_results": {"notes": ["With 1% less and more volume (steps of 0.01 in ln V), and the shape and atoms relaxed, in the same magnetic order, the pressure changes by +0.61 and −0.58 GPa, which is a bulk modulus of 59.3 GPa. Each 1% of volume changes a by 0.31% and c by 0.38%.", "The r²SCAN gap changes by −14 meV when squeezed and by +14 meV when stretched, so dE/d ln V is 1.42 eV and dE/dP is −24.0 meV per GPa.", "The least direct gap changes by −11 meV when squeezed and by +11 meV when stretched, so its dE/d ln V is 1.11 eV and its dE/dP is −18.8 meV per GPa.", "The integral of the spin density's size, which is 0.19 μB per atom, changes by −0.08% when squeezed and by +0.08% when stretched, so d ln m/d ln V is 0.08. The net moment doesn't change.", "The remaining notes are on the crystal's structure and ground state.", "The magnetic order is undecided, since the lowest states are too close to rank with confidence.", "A distortion to a lower symmetry shifts atoms by up to 0.02 Å, which is averaged out in the structure that is given.", "Calculated moments can open a gap as narrow as this crystal's in one that is really a metal, as r²SCAN's do in TaSe₂, though a real gap may also be wider."]}, "run_times": {"this_property": ["r²SCAN relaxation in a fixed cell, 9 runs (24 atoms, 80 k-points, spin-polarised): from 70 s (1 step) to 3.6 min (5 steps) on 16 vCPUs (AMD EPYC), summing to 23 min.", "r²SCAN single point with band energies, 3 runs (24 atoms, 80 k-points, bands at 107 k-points, spin-polarised): 2.5 to 2.8 min each on 16 vCPUs (AMD EPYC), summing to 8.1 min.", "Together these used 8.3 vCPU-hours."]}}